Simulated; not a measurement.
{"subject": "Diffusion of one Ge adatom on Si(111), with one H on each top Si atom", "series": ["Adatoms on Si(111), with one H on each top Si atom, in which the adatom changes"], "substrate": "The cell has H₁₈Si₅₄ and one adatom, in 11.53 × 11.53 Å at 120°, and is 25.5 Å high. The slab was cut from the bulk crystal, with 3 bilayers and an H-capped back. The lowest bilayer and its H are held. Its lattice constants are r²SCAN+rVV10's. The clean slab was relaxed in each semilocal method, also from one random shake, which found nothing lower by over 0.02 eV.", "method": {"r²SCAN+rVV10": "Plane-wave PAW in the DFT code, with a cutoff of 510 eV (the middle of a smooth one), 2 × 2 k-points centred on Γ, Gaussian smearing of 0.01 eV extrapolated to zero, and a dipole correction. Spin is collinear, with a free moment. Each site and saddle is converged to 0.03 eV/Å on DFT's own forces, and each saddle's DFT curvature along its path is negative or nearly zero, unless a doubt says otherwise. Forces had an SCF tolerance of 1e-6 eV an atom, which is looser than the default. Each energy had the default, and the program's search for lower electronic states.", "rev-vdW-DF2": "Converged in the same way in the same cell, with a cutoff of 510 eV. Its points began at r²SCAN+rVV10's, and it had no search of its own for other sites or paths.", "PBEsol": "Converged in the same way in the same cell, with a cutoff of 510 eV. Its points began at r²SCAN+rVV10's, and it had no search of its own for other sites or paths.", "HSE06+D3(BJ)": "Single points on r²SCAN+rVV10's structures, at 510 eV, with the search for lower electronic states. D3 has its published weights, under which its coefficients can jump along a path, so the barriers are HSE06's without it. Only each route's highest saddle was repeated.", "search": "The learned potential PET-MAD-S v1.6.0, corrected to this case's 45 r²SCAN+rVV10 points, proposed the structures. From 8 unlike places it found 4 sites and traced 9 paths between sites. Exchange with the surface's atoms isn't covered. Every energy here is DFT's, but which sites a saddle joins, and the stability of each point in other directions, rest on that corrected potential. Two uncorrected potentials also relaxed starts on and between the surface's caps. DFT tried 2 proposals of theirs, which gave no site under the lowest until then. Routes that stop at a minimum beneath the surface weren't sought.", "left_out": "The energies have no zero-point or thermal part, and no spin–orbit coupling. The cell is neutral, and the surface has no defects but those named."}, "known_errors": ["Against 87 measured barriers on flat faces, mostly of metals, r²SCAN+rVV10's median error is 26% (0.08 eV), more often too high than too low, which misses our mark of 20%. Between cases that share an adatom or a substrate and differ by over 0.1 eV, it has the right order in 169 of 186 pairs, with a mean error of 47% of the mean difference. The measurements have errors too, and those of different laboratories sometimes differ severalfold. Only 9 of them aren't on metals (Ge(001), Si(001), TiO2(110), graphene), and there the median error is 31% (0.09 eV), or 26% in PBEsol.", "Against 26 measured adsorption energies of metal atoms, nearly all on metals, r²SCAN+rVV10's median error is 26% (0.53 eV; always guessing the measured median gives 15%), and it binds too strongly in 21. That misses our mark of 10%.", "A harder search from other starts, begun on another potential, was made for 19 random cases of this sort (4 slower ones, on the less symmetric faces above all, had not ended, and may do worse). It changed 1 of 18 barriers by over 0.03 eV (+0.12 eV), and 3 more had a value in only one of the searches. Rearranged structures are only met by chance, and it met one over 0.1 eV below the usual search's lowest in 4 of those cases. In one its lowest site was 0.1 eV (3%) lower.", "Thicker or wider slabs of this sort weren't tried with an adatom."], "meanings": "An adsorption energy is from the clean slab and the free atom, and is negative where the atom binds. A barrier for hopping is the highest saddle on the lowest route that was found from the adatom's lowest site to a copy of it, less that site's energy. A structure counts as rearranged, and not as a site, if an atom of the slab has left its place, or if the adatom lies over 2 Å below where it would touch the slab from above (by covalent radii). Hydrogen isn't counted in that height, and at a site the hydrogens may have turned, and one may have left its atom, by up to 4.2 Å.", "doubts": ["Some of these results are doubtful; see the notes after them."], "energies_eV": {"barrier for hopping, in the easiest direction": {"r²SCAN+rVV10": 1.061, "rev-vdW-DF2": 0.999, "PBEsol": 0.793, "HSE06": 1.138}, "adsorption energy": {"r²SCAN+rVV10": -2.001, "rev-vdW-DF2": -2.025, "PBEsol": -2.307, "HSE06+D3(BJ)": -2.101}}, "agreement_between_methods": ["The barrier for hopping spans 0.345 eV among these 4 methods, or 35% of their mean size.", "The adsorption energy spans 0.306 eV among these 4 methods, or 15% of their mean size.", "They agree on the sign of each energy that more than one of them gives."], "rates_per_second": {"about": "At 25, 100, 250 and 400 °C, for crossing one copy of that saddle from the site that its barrier counts from, by transition-state theory with no tunnelling or recrossing. The prefactors haven't been checked against measurements, and an error of 0.1 eV in a barrier changes a rate 49-fold at 25 °C and 5.6-fold at 400 °C.", "hopping, in the easiest direction": {"prefactor": "6.2e12, 7.8e12, 1.1e13, 1.4e13 (assumed to be kT/h, so these rates may be tenfold off or more)", "r²SCAN+rVV10": "7.2e-6, 3.6e-2, 6.6e2, 1.6e5", "rev-vdW-DF2": "8.1e-5, 2.5e-1, 2.6e3, 4.7e5", "PBEsol": "2.4e-1, 1.5e2, 2.5e5, 1.6e7", "HSE06": "3.6e-7, 3.3e-3, 1.2e2, 4.2e4", "fastest_over_slowest": "6.8e5, 4.6e4, 2.1e3, 3.8e2"}}, "routes_in_r²SCAN+rVV10": {"barrier for hopping, in the easiest direction": "Routes of this height span the whole plane. On the corrected potential one of them has 3 moves, of 1.8, 0.0 and 2.0 Å, and advances by (1.9, -3.3) Å. A move of under 0.3 Å is the surface's own rearrangement, such as a dimer's flip."}, "sites_and_saddles_in_r²SCAN+rVV10": {"lowest site": {"nearest_neighbours_A": "1 H at 1.59, 1 Si at 2.38", "height_over_the_clean_slab's_outermost_atom_A": 0.64, "most_displaced_atom_of_the_slab": "H, by 1.96 Å, with its neighbours 1 Ge at 1.59 Å", "adatom's_Bader_charge_e": 0.43, "adatom's_Hirshfeld_moment_muB": 0.0, "highest_filled_and_lowest_empty_level_at_the_sampled_k_points_from_the_vacuum_eV": {"r²SCAN+rVV10": [-4.93, -3.89], "HSE06+D3(BJ)": [-5.14, -3.63]}, "atoms_around_the_adatom_A": "Ge 0.00 0.00 0.00; H 0.89 1.32 -0.05; Si 0.95 -0.59 -2.10; Si -1.04 0.55 -2.84; H -1.12 2.87 -0.63; H -3.08 -0.58 -0.64; Si -1.07 2.80 -2.12; Si -3.00 -0.56 -2.13; H 2.85 2.80 -0.64; Si 2.80 0.57 -2.92; H -1.05 -3.89 -0.65; Si 0.86 -2.77 -2.91"}, "saddle of the hop": {"energy_over_the_lowest_site_eV": 1.061, "nearest_neighbours_A": "1 H at 1.97, 1 H at 2.43, 1 Si at 2.49, 1 Si at 2.54, 1 Si at 2.75", "height_over_the_clean_slab's_outermost_atom_A": 0.19, "most_displaced_atom_of_the_slab": "H, by 0.37 Å", "adatom's_Hirshfeld_moment_muB": 0.0, "highest_filled_and_lowest_empty_level_at_the_sampled_k_points_from_the_vacuum_eV": {"r²SCAN+rVV10": [-4.24, -3.9], "HSE06+D3(BJ)": [-4.34, -3.67]}, "adatom's_rough_share_of_the_motion_along_the_path": 0.24, "atoms_around_the_adatom_A": "Ge 0.00 0.00 0.00; H 1.94 0.23 -0.22; H -2.42 -0.06 -0.19; Si 1.77 -0.13 -1.74; Si -0.21 1.17 -2.25; Si -2.17 -0.08 -1.68; H -0.16 -3.44 -0.18; H -0.20 3.54 -0.17; Si -0.17 -3.37 -1.67; Si -0.19 3.42 -1.65; Si 1.75 -2.32 -2.49; Si -2.09 -2.27 -2.46"}, "other site 1": {"energy_over_the_lowest_site_eV": 0.696, "nearest_neighbours_A": "1 Si at 2.35, 1 Si at 2.38", "height_over_the_clean_slab's_outermost_atom_A": 0.02, "most_displaced_atom_of_the_slab": "H, by 1.92 Å, with its neighbours 1 Si at 1.50 Å", "adatom's_Hirshfeld_moment_muB": 0.0, "highest_filled_and_lowest_empty_level_at_the_sampled_k_points_from_the_vacuum_eV": {"r²SCAN+rVV10": [-4.88, -4.22]}, "atoms_around_the_adatom_A": "Ge 0.00 0.00 0.00; Si 1.82 -1.05 -1.05; Si -0.87 0.50 -2.16; H -0.86 2.87 -0.03; H -2.92 -0.70 -0.03; Si -0.84 2.74 -1.52; Si -2.80 -0.65 -1.52; H 2.83 -1.64 -0.11; Si 3.13 0.44 -2.27; Si 1.18 -2.94 -2.27; H 3.05 2.65 -0.01; H -0.78 -3.98 -0.01"}}, "clean_surface": {"band_edges_on_a_Γ_centred_3x3_mesh_from_the_vacuum_eV": {"r²SCAN+rVV10": [-4.92, -3.63], "HSE06+D3(BJ)": [-5.15, -3.44]}, "the_same_at_the_k_points_of_the_adatom's_runs,_which_can_miss_the_edges": {"r²SCAN+rVV10": [-4.92, -3.63], "HSE06+D3(BJ)": [-5.15, -3.44]}}, "free_atom": {"moment_muB": {"r²SCAN+rVV10": 2.0, "rev-vdW-DF2": 2.0, "PBEsol": 2.0, "HSE06+D3(BJ)": 2.0}}, "notes_on_the_results": {"doubts": ["At the lowest site one Si–H bond has gone from 1.50 to 2.80 Å, with that H 1.59 Å from the adatom. So the adsorption energy includes a partial or whole reaction with the surface, and a hop may break and remake such bonds. Routes on which the atom carries that H away weren't counted, and may be far easier."]}, "run_times": ["r²SCAN+rVV10 relaxation of a clean slab (72 atoms): 49 s on 16 vCPUs (AMD EPYC).", "search for sites and paths on the learned potential PET-MAD-S v1.6.0 (73 atoms): 283 s on 8 vCPUs (Intel Xeon).", "r²SCAN+rVV10 single points that steer the search in the DFT code, 11 runs (73 atoms): 44 to 369 s each on 16 vCPUs (AMD EPYC, Intel Xeon, Intel Xeon 6975P-C).", "search for sites and paths on the learned potential PET-MAD-S v1.6.0, corrected to the DFT points so far, 5 runs (73 atoms): 403 to 542 s each on 8 vCPUs (AMD EPYC).", "r²SCAN+rVV10 points that settle a minimum, and its search for lower states, in the DFT code, 4 runs (73 atoms): 243 to 538 s each on 16 vCPUs (Intel Xeon, Intel Xeon 6975P-C).", "r²SCAN+rVV10 points that settle a saddle, and its search for lower states, in the DFT code, 2 runs (73 atoms): 538 to 618 s each on 16 vCPUs (AMD EPYC, AMD EPYC 9755).", "search for sites between the caps, on the learned potential PET-MAD-S v1.6.0 (73 atoms): 76 s on 16 vCPUs (AMD EPYC).", "search for sites between the caps, on the learned potential PET-OMat-S v1.0.0 (73 atoms): 66 s on 16 vCPUs (AMD EPYC).", "r²SCAN+rVV10 single point of a clean slab, with the search for lower states, in the DFT code (72 atoms): 60 s on 16 vCPUs (AMD EPYC).", "r²SCAN+rVV10 states of a free atom in the DFT code (1 atoms): 141 s on 8 vCPUs (AMD EPYC).", "r²SCAN+rVV10 single point of a clean slab, for its band edges, in the DFT code (72 atoms): 6 s on one H200.", "rev-vdW-DF2 relaxation of a clean slab, 2 runs (72 atoms): 23 to 64 s each on 16 vCPUs (AMD EPYC).", "rev-vdW-DF2 single point of a clean slab, with the search for lower states, in the DFT code (72 atoms): 39 s on 16 vCPUs (AMD EPYC).", "rev-vdW-DF2 states of a free atom in the DFT code (1 atoms): 90 s on 8 vCPUs (AMD EPYC).", "rev-vdW-DF2 points that settle a minimum, and its search for lower states, in the DFT code (73 atoms): 455 s on 16 vCPUs (Intel Xeon).", "rev-vdW-DF2 points that settle a saddle, and its search for lower states, in the DFT code (73 atoms): 351 s on 16 vCPUs (Intel Xeon).", "PBEsol relaxation of a clean slab, 2 runs (72 atoms): 12 to 44 s each on 16 vCPUs (AMD EPYC).", "PBEsol single point of a clean slab, with the search for lower states, in the DFT code (72 atoms): 54 s on 16 vCPUs (AMD EPYC).", "PBEsol states of a free atom in the DFT code (1 atoms): 46 s on 8 vCPUs (AMD EPYC).", "PBEsol points that settle a minimum, and its search for lower states, in the DFT code (73 atoms): 201 s on 16 vCPUs (AMD EPYC).", "PBEsol points that settle a saddle, and its search for lower states, in the DFT code (73 atoms): 222 s on 16 vCPUs (AMD EPYC).", "HSE06+D3(BJ) single point of a clean slab, with the search for lower states, in the DFT code (72 atoms): 23 s on one H100.", "HSE06+D3(BJ) states of a free atom in the DFT code (1 atoms): 131 s on 8 vCPUs (Intel Xeon).", "HSE06+D3(BJ) single point of a clean slab, for its band edges, in the DFT code (72 atoms): 10 s on one H100.", "HSE06+D3(BJ) single points, with the search for lower states, in the DFT code (73 atoms): 37 s on one H100."]}